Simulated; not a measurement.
{"formula": "La4InSbS9", "space_group": "P4_12_12", "property": "a calculation that gave no result", "of": "relaxed structure and ground state", "method": {"name": "MS2", "program": "VASP 6.6.1", "in_general": "The crystal is relaxed with density functional theory in VASP, a plane-wave PAW code, using MS2, a meta-GGA functional, with spin. DFT starts from a learned potential's guess (PET-MAD or PET-OMat) where that lies near the starting structure, and from the starting structure too where the guess goes far. A few collinear magnetic orders are tried wherever a moment survives, and the relaxation keeps the starting symmetry unless such an order lowers it. All this is at 0 K, for perfectly ordered crystals, without zero-point energy, spin–orbit coupling, a Hubbard U or long-range dispersion forces. VASP gives the energies, forces and stresses, and our own optimiser moves the atoms and the cell, with the stress corrected for the finite cutoff. In our tests, runs on one structure settled in states up to 0.17 eV per atom apart, and volumes were up to 8% too small."}, "notes": ["Its times may leave out other runs that it had begun."], "structure": {"relaxed_in": null, "starting_structure": "a measured one from the Crystallography Open Database", "before_relaxation": {"space_group": "P4_12_12", "cell": {"a": 10.273, "c": 28.312}, "sites": [["La", "8b", 0.003, 0.2319, 0.1991], ["La", "8b", 0.0104, 0.3518, 0.0524], ["La", "8b", 0.0558, 0.729, 0.9082], ["La", "8b", 0.0597, 0.2759, 0.9116], ["In", "8b", 0.0129, 0.7966, 0.0472], ["Sb", "8b", 0.0072, 0.1386, 0.6942], ["S", "4a", 0.1834, 0.1834, 0], ["S", "4a", 0.8107, 0.8107, 0], ["S", "8b", 0.002, 0.6059, 0.0987], ["S", "8b", 0.0032, 0.4964, 0.7182], ["S", "8b", 0.0053, 0.986, 0.1022], ["S", "8b", 0.0075, 0.1763, 0.7883], ["S", "8b", 0.017, 0.8143, 0.8001], ["S", "8b", 0.1757, 0.7026, 0.6264], ["S", "8b", 0.1895, 0.2988, 0.1275], ["S", "8b", 0.194, 0.7945, 0.5035]]}}, "notes_on_the_results": {"notes": ["It was stopped before it finished."]}, "run_times": {"this_calculation": ["The learned potential PET-MAD, first guess at the structure, which DFT may not use (120 atoms): 14 s on 4 vCPUs (Intel Xeon).", "VASP, MS2 single point (120 atoms, 4 k-points, spin-polarised, light settings): 4.9 h on 16 vCPUs (AMD EPYC).", "The learned potential PET-OMat, finite-difference Hessian to precondition DFT's relaxation (120 atoms): 35 s on 4 vCPUs (AMD EPYC).", "VASP, MS2 relaxation, unfinished (120 atoms, 4 k-points): 10 h on 32 vCPUs (AMD EPYC).", "Together these used 399 vCPU-hours."]}}